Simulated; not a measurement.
{"formula": "CrGeON", "space_group": "Pmc2_1", "property": "relaxed structure and formation energy", "method": {"name": "r²SCAN", "program": "dft", "known_error": "On compounds other than oxides and halides in our tests, it missed measured formation enthalpies by 0.06 eV per atom and volumes by 1.6% on average. Its competing phases and elements may have used any of our builds. Put on one zero, their energies agreed within 0.13 meV per atom in nine of ten, but about one magnetic run in fifty ended in another state."}, "notes": ["A learned potential took the relaxation's first steps, and DFT finished it. No distortion of lower symmetry was looked for, except any that an order of spins or orbitals brings, so the crystal may be unstable against one.", "The hull is built from a list of measured and predicted phases of these elements, in the same method. Most of those were relaxed by a learned potential and then loosely by DFT, which in a few left the potential's cell as it was.", "In our tests the cohesive energies of 22 transition metals missed by 0.4 eV per atom on average, and a compound carries its elements' errors in proportion.", "Our list of phases has no other structure of this formula, so none was compared.", "Its gap is called direct or indirect in the zone of the magnetic cell, which is twice as large as the crystal's primitive cell and folds its bands.", "r²SCAN can choose the wrong magnetic order, or give one to a crystal that really has none."], "caution": "Some of these results are doubtful; see the notes after them.", "values": {"formation_energy_eV_per_atom": -0.637, "energy_above_hull_meV_per_atom": 569, "cohesive_energy_eV_per_atom": 4.39, "band_gap_eV": 0.9, "gap_is_direct": false, "least_direct_gap_eV": 0.91, "density_g_per_cm3": 4.73, "volume_Å3_per_atom": 13.57, "magnetic_order": "antiferromagnetic", "kind_of_order_is_decided_in_this_method": true, "net_moment_μB_per_formula_unit": 0.0, "dimensions_of_bonding": 3, "is_polar": true, "nearest_neighbours_Å": {"Ge–O": 1.77, "Ge–N": 1.83, "Cr–N": 2.03}, "neighbours": {"Cr": "2 N at 2.03 and 2.08 Å (163° apart) and 4 Cr (2 at 2.57 and 2 at 3.03 Å)", "Ge": "2 O at 1.77 and 1.78 Å and 2 N at 1.83 Å [GeO₂N₂ tetrahedron, angles 104 to 112°]", "O": "2 Ge at 1.77 and 1.78 Å (130° apart)", "N": "2 Ge at 1.83 Å (111° apart) and 2 Cr at 2.03 and 2.08 Å"}, "shortest_distances_of_other_pairs_Å": {"Ge–Ge": 3.03, "Cr–Ge": 3.22}, "lowest_mixture_of_other_formulas": [{"formula": "Cr2O3", "space_group": "R-3c", "share_of_atoms": 0.417, "formation_energy_eV_per_atom": -2.435, "structure_is_from": "the Materials Project"}, {"formula": "Ge3N4", "space_group": "P6_3/m", "share_of_atoms": 0.292, "formation_energy_eV_per_atom": -0.164, "structure_is_from": "the Materials Project"}, {"formula": "CrN", "space_group": "Fm-3m", "share_of_atoms": 0.167, "formation_energy_eV_per_atom": -0.862, "structure_is_from": "the Materials Project"}, {"formula": "Ge", "share_of_atoms": 0.125}], "energy_above_that_mixture_meV_per_atom": 569}, "structure": {"cell": {"a": 3.028, "b": 7.076, "c": 5.067}, "sites": [["Cr", "2a", 0, 0.0302, 0], ["Ge", "2b", 0.5, 0.3608, 0.3675], ["O", "2b", 0.5, 0.416, 0.7098], ["N", "2a", 0, 0.2245, 0.2941]], "relaxed_in": "r²SCAN", "before_relaxation": {"source": "a calculated one from the Open Quantum Materials Database", "space_group": "Pmc2_1", "cell": {"a": 3.13, "b": 6.231, "c": 5.334}, "sites": [["Cr", "2a", 0, 0.1186, 0], ["Ge", "2b", 0.5, 0.3533, 0.4753], ["O", "2b", 0.5, 0.3757, 0.8255], ["N", "2a", 0, 0.2189, 0.3826]]}}, "notes_on_the_results": {"notes": ["The crystal's relaxation moved far from the starting structure.", "Through its 2 O and 2 N, Ge shares corners with 4 Ge (Ge–N/O–Ge 111 to 130°). That count leaves out Cr.", "The formation energy is relative to antiferromagnetic bcc Cr, diamond Ge, O₂ molecules and N₂ molecules.", "Without a U, the gap in r²SCAN of a compound with moments on an open d shell can be several times too narrow."]}, "run_times": {"relaxation_and_ground_state": ["The learned potential PET-OMat, first guess at the structure, which DFT may not use (8 atoms): 11 s on 4 vCPUs (Intel Xeon).", "r²SCAN single point, 16 runs (8 atoms, spin-polarised): from 11 s (90 k-points) to 30 s (480 k-points, light settings) on 4 vCPUs (AMD EPYC), summing to 6.0 min.", "r²SCAN single point, 26 runs (spin-polarised): from 7 s (16 atoms, 240 k-points, light settings) to 24 s (32 atoms, 96 k-points, light settings) on 16 vCPUs (AMD EPYC), summing to 5.3 min.", "r²SCAN relaxation, 9 runs (spin-polarised): from 10 s (16 atoms, 80 k-points, 3 steps) to 52 s (16 atoms, 192 k-points, 8 steps) on 16 vCPUs (AMD EPYC), summing to 3.9 min.", "r²SCAN single point with band energies, 6 runs (16 atoms, 180 k-points, spin-polarised): from 14 s (bands at 22 k-points) to 31 s (bands at 121 k-points) on 16 vCPUs (AMD EPYC), summing to 1.9 min.", "Together these used 3.4 vCPU-hours."]}}